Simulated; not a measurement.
{"formula": "WO3", "space_group": "P-1", "property": "dielectric response", "method": {"name": "r²SCAN perturbation theory, at 0 K", "program": "dft", "known_error": "In our tests against measurements, in r²SCAN, electronic permittivities over 5, in transition metals' compounds, were typically 16% too high (12 crystals), and static ones from 20 to 40 were 16% off (20, mostly measured at room temperature)."}, "notes": ["The indices and the reflectance, at normal incidence, hold well below the gap and above the vibrations, and the polarisability is by Clausius and Mossotti's relation. A single permittivity is a mean over directions, and the single index and the reflectance follow from the mean electronic permittivity. The principal indices are listed lowest first, and the birefringence is their spread.", "Tensors have x along a and y in the plane of a and b, and a Born tensor is that of the atom at its site's listed position, with a row for each direction of the field. An element's sites are numbered in the structure's order.", "The listed frequencies are harmonic, at Γ and transverse, with each degenerate set given once. Stability away from Γ wasn't calculated.", "The values leave out spin–orbit coupling.", "The remaining notes are on the crystal's structure and ground state.", "The gap in r²SCAN is typically 20 to 30% too narrow, by our tests."], "caution": "Some of these results are doubtful; see the notes after them.", "values": {"static_permittivity": 38.2, "electronic_permittivity": 5.3, "ionic_permittivity": 32.9, "refractive_index": 2.3, "principal_refractive_indices": [2.159, 2.308, 2.433], "birefringence": 0.274, "reflectance_below_the_gap": 0.156, "electronic_polarisability_Å3_per_formula_unit": 7.53, "static_permittivity_tensor": [[78.8, 2.1, 0.4], [2.1, 24.5, 0.3], [0.4, 0.3, 11.1]], "electronic_permittivity_tensor": [[5.91, 0.04, 0.03], [0.04, 5.33, 0.04], [0.03, 0.04, 4.66]], "born_charges_e": [{"site": "W1", "mean": 8.46, "tensor": [[9.71, 1.39, -0.76], [-0.62, 8.51, -0.04], [0.7, -0.48, 7.16]]}, {"site": "W2", "mean": 8.52, "tensor": [[9.87, -0.49, 0.82], [0.82, 8.46, 0.2], [-0.53, 0.64, 7.24]]}, {"site": "W3", "mean": 8.59, "tensor": [[9.86, 0.64, -0.76], [-0.72, 8.62, 1.21], [0.62, -0.15, 7.28]]}, {"site": "W4", "mean": 8.54, "tensor": [[9.73, -1.26, 0.91], [0.8, 8.65, -1.05], [-0.57, 0.3, 7.23]]}, {"site": "O1", "mean": -3.19, "tensor": [[-7.23, -0.81, -0.91], [-0.37, -1.29, -0.1], [-0.45, -0.11, -1.06]]}, {"site": "O2", "mean": -3.19, "tensor": [[-7.28, -0.67, 0.86], [-0.36, -1.26, 0.11], [0.42, 0.11, -1.05]]}, {"site": "O3", "mean": -2.48, "tensor": [[-1.21, -0.04, -0.17], [-0.01, -1.02, -0.56], [-0.28, -0.14, -5.22]]}, {"site": "O4", "mean": -2.46, "tensor": [[-1.21, 0.03, 0.14], [-0.02, -1.0, 0.36], [0.29, -0.03, -5.18]]}, {"site": "O5", "mean": -2.83, "tensor": [[-1.31, -0.32, 0.1], [-0.01, -6.21, 0.72], [0, 0.36, -0.98]]}, {"site": "O6", "mean": -2.9, "tensor": [[-1.36, 0.24, 0.07], [0.1, -6.28, -0.91], [0.02, -0.39, -1.06]]}, {"site": "O7", "mean": -2.83, "tensor": [[-1.36, -0.41, -0.05], [-0.26, -6.14, -0.72], [0, -0.37, -1.0]]}, {"site": "O8", "mean": -2.9, "tensor": [[-1.3, 0.13, -0.04], [-0.12, -6.35, 0.91], [0.03, 0.39, -1.04]]}, {"site": "O9", "mean": -2.48, "tensor": [[-1.2, 0.06, 0.01], [0.02, -1.1, -0.6], [0.17, -0.34, -5.13]]}, {"site": "O10", "mean": -2.45, "tensor": [[-1.21, 0.02, -0.24], [0.07, -1.07, 0.42], [-0.4, 0.17, -5.07]]}, {"site": "O11", "mean": -3.21, "tensor": [[-7.3, 0.68, -0.86], [0.33, -1.25, 0.09], [-0.44, 0.12, -1.07]]}, {"site": "O12", "mean": -3.18, "tensor": [[-7.21, 0.81, 0.87], [0.34, -1.29, -0.04], [0.41, -0.09, -1.06]]}], "infrared_active_frequencies_cm-1": [51, 65, 81, 110, 129, 153, 180, 194, 220, 224, 226, 240, 247, 263, 269, 278, 283, 293, 307, 314, 324, 328, 339, 345, 350, 352, 358, 367, 373, 393, 409, 435, 459, 598, 614, 681, 692, 757, 787, 790, 857, 990, 1021, 1042, 1046], "permittivity_that_each_adds": [0.07, 0.79, 0.28, 0.35, 2.08, 17.4, 0.73, 0.07, 0.5, 0.37, 0.6, 0.01, 1.06, 0.86, 1.16, 0.38, 0.31, 0.21, 0.11, 0.06, 0.11, 0.24, 0.03, 0.22, 0.19, 0.08, 0.05, 0.05, 0.51, 0.04, 0.01, 0.0, 0.01, 0.0, 1.63, 0.77, 0.57, 0.07, 0.75, 0.08, 0.0, 0.0, 0.0, 0.0, 0.0], "other_optical_frequencies_cm-1": [48, 59, 61, 68, 79, 84, 93, 113, 136, 170, 171, 188, 192, 199, 212, 220, 246, 265, 273, 280, 296, 315, 322, 326, 333, 334, 355, 361, 369, 379, 414, 425, 433, 435, 442, 457, 575, 599, 674, 694, 736, 786, 796, 822, 864, 1006, 1043, 1074], "highest_polar_longitudinal_frequency_cm-1": 1047}, "measured": ["Measured on WO3 (P21/c): electronic permittivity 5 (300 K).", "Measured on WO3 (P21/c): refractive index 2.5 (single crystal, 298 K, mean of principal indices, modified Chaulnes method).", "Measured on WO3 (P21/c): size of the birefringence 0.42 (single crystal, 298 K, maximum birefringence, modified Chaulnes method).", "Measured on WO3 (P21/c): static permittivity 300."], "structure": {"cell": {"a": 7.361, "b": 7.525, "c": 7.734, "alpha": 89.02, "beta": 89.31, "gamma": 89.33}, "sites": [["W", "2i", 0.2429, 0.022, 0.284], ["W", "2i", 0.2488, 0.5244, 0.2167], ["W", "2i", 0.2514, 0.5292, 0.7192], ["W", "2i", 0.257, 0.0267, 0.7815], ["O", "2i", -0.0001, 0.9667, 0.2828], ["O", "2i", 0.0019, 0.4663, 0.7805], ["O", "2i", 0.2178, 0.5351, 0.4947], ["O", "2i", 0.2154, 0.0342, 1.0052], ["O", "2i", 0.2169, 0.2586, 0.276], ["O", "2i", 0.214, 0.7588, 0.7693], ["O", "2i", 0.2855, 0.7589, 0.2246], ["O", "2i", 0.2835, 0.2585, 0.731], ["O", "2i", 0.2823, 0.488, 0.9947], ["O", "2i", 0.2843, 0.9871, 0.5054], ["O", "2i", 0.4979, 0.4655, 0.282], ["O", "2i", 0.4996, 0.0331, 0.2153]], "relaxed_in": "r²SCAN", "starting_structure": "a measured one from the Crystallography Open Database"}, "ground_state": {"method": "r²SCAN", "program": "dft", "energy_above_hull_meV_per_atom": 0, "magnetic_order": "none"}, "notes_on_the_results": {"notes": ["The k-mesh may be coarse for the vibrations. It wasn't refined further, since a small error in their forces would change the static permittivity by under 4%.", "Of the 32.9 that the ions add to the mean permittivity, 17.4 comes from the vibration at 153 cm⁻¹ (kinetic energy 56% O and 44% W). The lowest vibration that adds 0.1 or more is at 65 cm⁻¹ (73% O and 27% W), and adds 0.79. The polar vibrations' mean frequency, weighted by what each adds and taken over inverse squares, is 161 cm⁻¹.", "The lowest optical vibration's kinetic energy is 64% W and 36% O, and the highest one's 99% O.", "The structure's symmetry forbids piezoelectricity."]}, "run_times": {"this_property": ["r²SCAN DFPT Γ-point phonons, permittivity and Born charges with their ground state (32 atoms, 36 k-points, further k-points of its own for the field's response): 4.0 min on 16 vCPUs (AMD EPYC)."]}}